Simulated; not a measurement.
{"formula": "TiFe3", "space_group": "Fm-3m", "property": "optical response and colour of a metal", "method": {"name": "r²SCAN", "program": "dft", "known_error": "In our tests on 21 metals, its reflectance near 633 nm missed the measured one by 4 percentage points in the median, but by 19 to 28 in copper, TiN and AuAl₂, and in an earlier test by 38 in VN."}, "notes": ["The spectrum is that of independent particles, without local fields or spin–orbit coupling. The free electrons' damping isn't calculated, but taken as 0.1 eV. The transitions between bands are smeared by 0.1 eV, and their lifetimes, which would smooth peaks and dips, are left out.", "A reflectance is a flat surface's at normal incidence, and the colour is that of its mirror reflection in daylight. They and ε are means over polarisations. The film is free-standing and has that mean ε, and the sunlight is AM1.5G. The sphere is far smaller than the wavelength, and a value for a range is a mean over photon energy. The dip is the lowest clear local minimum from 390 to 750 nm, and its place is only rough.", "These are the figures of the magnetic order that is given, and can change much with that order. The plasma energy and colour can be far off if the moments are false.", "The lowest plasmon is taken as the first energy at which ε₁ rises through zero with an ε₂ under 2, or under 5 if that zero is sharp. The strongest peak of energy loss can lie far higher. Over 8 eV ε₁ often grazes zero, so the plasmon can be many eV wide, and another zero could have counted. Its energy hasn't been tested against measurement.", "The remaining notes are on the crystal's structure and ground state.", "r²SCAN puts the magnetic metals Cr, Fe and Co too low in energy beside many of their compounds, so one that has been made can seem unstable, most of all where that element is among its competing phases.", "r²SCAN can give a metal moments that are too large, or that the real one lacks, and can choose the wrong order."], "structure": {"cell": {"a": 5.837}, "sites": [["Ti", "4a", 0, 0, 0], ["Fe", "4b", 0.5, 0.5, 0.5], ["Fe", "8c", 0.25, 0.25, 0.25]], "relaxed_in": "r²SCAN", "starting_structure": "a calculated one from the Open Quantum Materials Database"}, "values": {"unscreened_plasma_energy_of_free_electrons_eV": 4.81, "lowest_plasmon_eV": 9.5, "interband_onset_eV": null, "reflectance_percent": {"450 nm": 55, "550 nm": 53, "633 nm": 51, "650 nm": 51}, "permittivity_at_633_nm": {"ε1": 7.3, "ε2": 22}, "dip_in_reflectance": {"wavelength_nm": 400, "reflectance_percent": 48}, "interband_ε2": {"0.5 eV": 59, "0.75 eV": 48, "1 eV": 27, "1.25 eV": 20, "1.5 eV": 22, "2 eV": 22, "3 eV": 16, "5 eV": 6.8}, "colour_CIELAB": {"L*": 78, "a*": -2, "b*": -2, "C*": 2}, "sunlight_absorbed_by_an_opaque_piece_percent": 42, "daylight_through_a_10_nm_film_percent": 18, "absorption_of_a_small_sphere_in_water_um2_per_um3": {"400 to 700 nm": 11, "700 to 1350 nm": 5.8}, "mean_interband_ε2_from_800_to_2500_nm": 33}, "ground_state": {"method": "r²SCAN", "program": "dft", "energy_above_hull_meV_per_atom": 47, "magnetic_order": "ferrimagnetic"}, "notes_on_the_results": {"notes": ["The mean ε₁ first rises through zero at 1.30 eV, but with an ε₂ of 21 that is too damped to count as a plasmon. The lowest zero that is sharp, or has little loss, is the plasmon at 9.50 eV.", "Up to 8 eV, the mean ε₂ of the transitions between bands has local peaks of 25 at 2.4 eV and 24 at 3.9 eV. It is already over 1 at 0.3 eV, the lowest energy that is looked at, so no onset is given. A clear window, in which it stays under 1 just above the plasmon, is looked for only where the plasmon lies under 5 eV.", "The absorption of a small sphere of it in water has no strong, clear peak between 0.5 and 5 eV, but rises to 51 μm² per μm³ by 5 eV. The sphere's plasmon needs ε₁ near −3.5 and a small ε₂."]}, "run_times": {"this_property": ["r²SCAN single point with independent-particle optics (4 atoms, 16×16×16 k-mesh, 71 bands, k·p interpolation between the k-points, spin-polarised): 2.6 min on 4 vCPUs (Intel Xeon)."]}}